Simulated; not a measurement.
{"formula": "LaYCuAg", "space_group": "F-43m", "property": "plasma frequency and Fermi velocity", "method": {"name": "r²SCAN", "program": "The DFT code and BoltzTraP2 26.3.1", "known_error": "In our tests on 28 metals, its plasma frequencies missed the measured ones by 13% in the median and were mostly too high, most of all in the magnets Fe and FeSn, at 1.7 and 2.6 times the measured."}, "notes": ["BoltzTraP2 interpolated the bands from 195 irreducible k-points. The sums over the Fermi surface are at 300 K, without spin–orbit coupling. The plasma frequency is Drude's, unscreened. All electrons are taken to have one mean free path λ, which isn't calculated. Correlations that make electrons heavier are left out."], "structure": {"cell": {"a": 7.307}, "sites": [["La", "4a", 0, 0, 0], ["Y", "4b", 0.5, 0.5, 0.5], ["Cu", "4c", 0.25, 0.25, 0.25], ["Ag", "4d", 0.75, 0.75, 0.75]], "relaxed_in": "r²SCAN", "starting_structure": "a calculated one from the Alexandria database"}, "values": {"plasma_frequency_eV": 4.54, "rms_fermi_velocity_1e5_m_per_s": 5.55, "resistivity_times_mean_free_path_1e-16_ohm_m2": 13.9}, "ground_state": {"method": "r²SCAN", "program": "dft", "energy_above_hull_meV_per_atom": 67, "magnetic_order": "none"}, "notes_on_the_results": {"notes": ["On their own k-mesh, these sums have 0.63 states per eV and atom at the Fermi level."]}, "run_times": {"this_property": ["r²SCAN single point with band energies, 5 runs (4 atoms, 8×8×8 k-mesh): from 10 s (bands at 35 k-points) to 35 s (bands at 320 k-points) on 4 vCPUs (Intel Xeon), summing to 1.7 min.", "BoltzTraP2, band interpolation and Boltzmann transport, 3 runs (4 atoms, 4 bands): from 5 s (35 irreducible k-points) to 6 s (195 irreducible k-points) on 4 vCPUs (AMD EPYC), summing to 16 s.", "Together these used 8.0 vCPU-minutes."]}}